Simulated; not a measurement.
{"property": "XPS core-level shifts at a defect", "host": "zinc-blende GaAs", "formula": "GaAs", "space_group": "F-43m", "defect": "a vacancy of As", "symbol": "v_As(+1)", "charge": 1, "series": ["Core-level shifts of the host's atoms around native defects in zinc-blende GaAs"], "method": "Every value is calculated by DFT, and not measured, in the plane-wave PAW program VASP 6.6.1. The cell has 216 sites, on a lattice from r²SCAN in our DFT code, with one mean-value k-point, a cutoff of 410 eV, a finer grid for the density than usual and the PAW files As_GW and Ga_GW. The Ga that gets a hole has Ga_d_GW instead, whose d shell is in the valence, both with the hole and without, but not in the relaxation or the table of atoms. The start is the lowest state of this charge in an earlier search of many sites, shapes and spins, in r²SCAN and HSE06. Its relaxation is in the meta-GGA r²SCAN, as a closed shell. That state's bonds, charges and core levels are used to choose at most three atoms, within 5.5 Å of the defect. On that structure, r²SCAN, the screened hybrid HSE06 and the GGA PBEsol give each one's binding energy as the difference of two total energies (ΔSCF), without and with a whole core hole. Its electron leaves the cell, the valence electrons relax, and the atoms and the other core electrons are held. The hole has no spin, and there is no spin–orbit coupling. Such an energy holds a constant of the PAW file, so only its shift is given, from a reference in the same supercell. Our own code aligns each cell with the perfect one by its far atoms' core levels, and takes out the potential of a charged defect's images, as Kumagai and Oba's point charges (Phys. Rev. B 89, 195205) in the crystal's calculated static permittivity. Bader charges are from critic2, with the smooth valence density summed in the whole density's basins, so they can differ from all-electron ones. The warm-ups start from neutral atoms' density, which in a charged cell draws a harmless warning from VASP's mixer (BRMIX).", "definitions": "A positive shift is to a higher binding energy. It's that between two peaks of one sample, with one Fermi level, in the limit of few defects. A defect that moves the Fermi level also moves all the peaks together, which isn't counted. A charged defect's own potential is counted, with no screening by free carriers or by a nearby defect of the other sign. The initial-state part is from the Kohn–Sham core level in the ground state, and the screening part is the rest, which is negative where the electrons screen the hole better than at the reference. The final state is the one that an SCF with a closed shell reached, and there are no satellites, widths or intensities. Few atoms lie beside a dilute defect, so a shift doesn't show that its peak could be seen. A small v is a vacancy.", "lab_check": "This method missed its lab check, whose mark was a mean miss of 25%. On 36 shifts of a host's atom with one or two known bonds changed, r²SCAN's mean miss was 0.63 eV, or 56% of the measured shifts' mean size (59% in HSE06 and 52% in PBEsol). Of the 34 that were measured at 0.3 eV or more, it gave 33 the right sign and 1 almost no shift, but it gave the smaller shift of Si–H in silicon the wrong sign. All are lines of O, C, Si, Ge or As, so no metal's line was checked, and none was measured at a lone defect in a bulk crystal. They are of the same bond at a surface, at an interface or in a film, where its strain, screening and charge differ. Our shift was too large in 13 of the 14 where our defect was charged (mostly O–H), and too small in 15 of the 22 where it was neutral. On 6 shifts between two forms of a guest, mostly in heavily doped or implanted samples, r²SCAN's mean miss was 2.55 eV (89%), with every sign right. Most of that miss is from two shifts in SiO₂ between forms of opposite charge, which it made about 2.5 times too large.", "known_error": "In our tests in r²SCAN, a cell about twice as large moved 35 shifts at 16 charged defects by a mean 0.02 eV (1.5% of their mean size) and at most 0.08, and 12 shifts at 6 neutral ones by a mean 0.04 eV (6%) and at most 0.15, at a deep defect in silicon. A cutoff of 600 eV with harder PAW files for the light elements moved 20 shifts by a mean 0.01 eV (0.7%). Like atoms' core levels in the perfect cells differ by up to 0.04 eV, and mostly by under 0.01, so a shift of under 0.1 eV means little. Searching 61 defects again, with three times the random moves, found a lower state at 7 of their 183 stable charges (4%).", "notes": ["Any electrons in the empty site are counted in its neighbours' Bader charges, and can be shared out unevenly among like atoms, so only their sum is reliable.", "With one k-point, atoms that should be alike beside a deep defect in silicon can differ in their places and shifts, and the most shifted of them is the one given. This host's narrow gap probably gives it the same error.", "This PAW file for As freezes the shallow 3d shell that holds the hole, which can put its shifts off, above all beside O or F. "], "lines": [{"line": "Ga 2p", "atom": "Ga2", "which": "the Ga whose bonds the defect changes most, or one of several such, which is on or near a site of its own, 2.0 Å from the nearest part of the defect", "neighbours_in_r²SCAN": "3 As at 2.50 to 2.60 Å and 1 Ga at 3.01 Å", "Bader_charge_in_r²SCAN_e": 0.43, "against": "the line of Ga in the perfect crystal", "note": "With the hole the far atoms feel only part of the charge that they do of a hole in the perfect crystal (73% in PBEsol). So some charge may have fallen towards that hole, or another final state may lie close by, and this shift is less sure.", "shift_eV": {"r²SCAN": 0.01, "HSE06": 0.07, "PBEsol": 0.0}, "agreement_between_methods": "The three methods agree that it's within 0.1 eV of zero. They span 0.07 eV.", "parts_in_r²SCAN_eV": {"initial_state": 0.16, "screening": -0.15}, "alignment_and_images_included_in_r²SCAN_eV": 0.12, "reference_sites_in_r²SCAN": [{"neighbours": "4 As at 2.45 Å", "Bader_charge_e": 0.67}]}, {"line": "As 3d", "atom": "As11", "which": "of the As at and around the defect, the one with the largest initial-state shift, which is on or near a site of its own, 4.0 Å from the nearest part of the defect", "neighbours_in_r²SCAN": "4 Ga at 2.40 to 2.49 Å", "Bader_charge_in_r²SCAN_e": -0.65, "against": "the line of As in the perfect crystal", "shift_eV": {"r²SCAN": 0.36, "HSE06": 0.38, "PBEsol": 0.32}, "agreement_between_methods": "The three methods agree on the sign. They span 0.06 eV, or 17% of their mean size.", "parts_in_r²SCAN_eV": {"initial_state": 0.39, "screening": -0.03}, "alignment_and_images_included_in_r²SCAN_eV": 0.11, "reference_sites_in_r²SCAN": [{"neighbours": "4 Ga at 2.45 Å", "Bader_charge_e": -0.67}]}, {"line": "Ga 2p", "atom": "Ga4", "which": "of the Ga at and around the defect, the one with the largest initial-state shift, which is on or near a site of its own, 2.9 Å from the nearest part of the defect", "neighbours_in_r²SCAN": "3 As at 2.40 Å", "Bader_charge_in_r²SCAN_e": 0.61, "against": "the line of Ga in the perfect crystal", "shift_eV": {"r²SCAN": 0.7, "HSE06": 0.79, "PBEsol": 0.62}, "agreement_between_methods": "The three methods agree on the sign. They span 0.17 eV, or 24% of their mean size.", "parts_in_r²SCAN_eV": {"initial_state": 0.79, "screening": -0.09}, "alignment_and_images_included_in_r²SCAN_eV": 0.11, "reference_sites_in_r²SCAN": [{"neighbours": "4 As at 2.45 Å", "Bader_charge_e": 0.67}]}], "structure_in_r²SCAN": {"shape": "A 4-fold site of As is empty.", "largest_force_eV_per_Å": 0.02, "triplet_above_the_closed_shell_at_this_structure_and_k_point_eV": 1.32, "primitive_cell_Å": ["2.8340 -2.8341 0.0000", "-2.8340 0.0000 -2.8340", "2.8340 2.8341 0.0000"], "supercell_matrix": [[3, 6, 3], [3, 0, 3], [3, 0, -3]], "nearest_image_Å": 17}, "run_times": ["r²SCAN relaxation in VASP, with core levels and a triplet's single point (215 atoms): 1,891 s on 16 vCPUs (AMD EPYC).", "r²SCAN relaxation of the perfect cell in VASP, with core levels (216 atoms): 655 s on 16 vCPUs (AMD EPYC).", "r²SCAN single point in VASP, and its Bader charges in critic2, 2 runs (215 to 216 atoms): 976 to 1,019 s each on 16 vCPUs (AMD EPYC).", "r²SCAN single points without a core hole and with each, in VASP, from a semilocal warm-up, 5 runs (215 to 216 atoms): 730 to 1,392 s each on 16 vCPUs (AMD EPYC, Intel Xeon).", "HSE06 single point without a core hole, in VASP, from a semilocal warm-up, 5 runs (215 to 216 atoms): 1,396 to 2,547 s each on 16 vCPUs (AMD EPYC, Intel Xeon).", "HSE06 single point with a core hole, in VASP, from a semilocal warm-up, 5 runs (215 to 216 atoms): 1,613 to 3,181 s each on 16 vCPUs (AMD EPYC, Intel Xeon).", "PBEsol single points without a core hole and with each, in VASP, from a semilocal warm-up, 5 runs (215 to 216 atoms): 391 to 630 s each on 16 vCPUs (AMD EPYC).", "PBEsol single point without a core hole, in VASP, from a semilocal warm-up (216 atoms): 140 s on 16 vCPUs (Intel Xeon)."]}